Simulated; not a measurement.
{"formula": "Sr5(PO4)3F", "space_group": "P6_3/m", "property": "barrier to an ion's migration", "of": {"ion": "Sr", "charge": 2, "mechanism": "vacancy", "path": "the easiest"}, "method": {"name": "HSE06 in a supercell, on paths from nudged elastic bands in the learned potential PET-MAD", "program": "The DFT code, with UPET 0.3.1 and ASE 3.30 for the paths", "known_error": "In our tests on 21 barriers of charged defects in insulators, nearly all of them vacancies, HSE06 missed the measured one by 0.16 eV on average and was too low in 17, where r²SCAN missed by 0.13 eV."}, "notes": ["The barrier is the least energy, above the lowest form of one isolated vacancy, at which the hops that were found join into an endless path. The energy to make the vacancy, its binding to other defects, and zero-point motion are left out.", "The supercell has 84 atoms and repeats every 9.7 Å, with the crystal's lattice held. The vacancy is made by removing Sr²⁺, against a uniform background charge, so no polaron goes with it. The lattice is r²SCAN's, and HSE06's own could give another barrier. The potential has no notion of charge, so its own energies may be those of another charge.", "The potential's own figures come from structures that the learned potential PET-MAD relaxed and DFT didn't. The potential was trained on r²SCAN, and has no notion of charge.", "HSE06 samples the supercell's whole zone with one special k-point.", "Within one search, any second potential only recalculates the energies, with no atom moved, and its figures aren't given here.", "An element's sites are numbered in the order in which the structure lists them.", "The search follows a limited number of forms and hops, and can miss a lower path.", "Fixed settings of the search for hops, unless a run says otherwise: BFGS relaxes the defect's forms to 0.015 eV/Å or for 150 steps, whichever comes first. Each hop is first relaxed halfway along, in up to 5 of the roomiest ways past the atoms in between. Only hops that may bear on a barrier, and a few more, get a band, by one of those ways. Another way gets one only if its middle lies below that band's top, so a lower way can be missed. A band starts with 5 to 9 images between its ends, and has springs of 1 eV/Å² and the improved tangent. FIRE moves it to 0.3 eV/Å or for 25 steps, and then, with its top image climbing and looser limits for the others, to 0.04 eV/Å or for 80 steps. A band that passes a resting place is split there. A top image that hasn't settled is then moved on its own, by BFGS. A hop is given up if its ends relax to other places, if over 0.12 eV/Å is left on its top image, or if an atom jumps over 2.2 Å between images. In a larger cell BFGS relaxes each form and saddle to 0.01 eV/Å or for 110 steps, with a saddle kept from moving along its unstable mode, or along its band if none is found. It counts as lost there if its fastest atom's distance to one of its 4 nearest neighbours changes by over 0.3 Å. Any band still running 120 minutes into the search is stopped, and so is any relaxation at 180 minutes.", "Fixed settings of the denser bands in PET-MAD: up to 12 hops that still have no saddle, and may decide the easiest path or the barrier that was asked for, get such bands from two starts, and keep the lower. Those have 7 to 35 images between their ends, whatever number the run has set, and springs of 5 eV/Å². FIRE moves them whole for up to 250 steps, and only then do their top images climb, by BFGS. They are given up 220 minutes into the search, and in this potential the search's other two limits on time are 180 minutes longer than usual.", "Fixed settings of DFT's correction of a hop: it takes up to 10 quasi-Newton steps, which start from the potential's force constants and move no atom over 0.2 Å. They end once the next is predicted to change the energy by under 0.02 eV, or 0.06 after the last that is allowed, and that change is added. A saddle whose first forces reach 0.15 eV/Å (rms) is also tested by a step off it, if any step is left. HSE06 takes its own such steps after the semilocal functional's, from that one's geometry and force constants wherever it has settled the cell.", "The remaining notes are on the crystal's structure and ground state.", "The gap in r²SCAN is typically 20 to 30% too narrow, by our tests."], "caution": "Some of these results are doubtful; see the notes after them.", "structure": {"cell": {"a": 9.725, "c": 7.299}, "sites": [["Sr", "4f", "1/3", "2/3", -0.0003], ["Sr", "6h", 0.0143, 0.2545, 0.25], ["P", "6h", 0.4001, 0.3679, 0.25], ["O", "6h", 0.1494, 0.6688, 0.25], ["O", "6h", 0.5362, 0.1197, 0.25], ["O", "12i", 0.0845, 0.3448, 0.5789], ["F", "2a", 0, 0, 0.25]], "relaxed_in": "r²SCAN", "starting_structure": "a measured one from the Crystallography Open Database"}, "values": {"barrier_eV": 1.7, "path_crosses_the_crystal": "in all three directions", "hops_calculated_in_DFT": [{"between": "Sr1 and Sr2", "length_Å": 4.07, "saddle_above_the_lowest_form_eV": 1.47}, {"between": "Sr2 and Sr2", "length_Å": 4.37, "direction": "along ⟨102⟩", "saddle_above_the_lowest_form_eV": 1.7}, {"between": "Sr1 and Sr1", "length_Å": 3.65, "direction": "along c", "saddle_above_the_lowest_form_eV": 1.91}, {"between": "Sr2 and Sr2", "length_Å": 4.17, "direction": "along ⟨1 −1 0⟩", "saddle_above_the_lowest_form_eV": 2.21}], "neighbours_of_the_moving_ion": {"at_the_limiting_saddle": "2 O at 2.30 to 2.39 Å and 2 F at 2.33 Å", "nearest_other_atom_there": "O at 2.88 Å", "nearest_O_there_had_they_not_moved": "2.06 to 2.14 Å", "nearest_O_when_it_is_on_its_lattice_site": "6 at 2.50 to 2.75 Å"}, "by_the_learned_potential_alone": {"barrier_without_size_correction_eV": null, "energies_along_the_limiting_hop_without_size_correction_eV": [0.75, 1.01, 1.41, 1.72, 1.82, 1.68, 1.29, 0.95, 0.87], "limiting_hop_bows_by_Å": 0.8}}, "ground_state": {"method": "r²SCAN", "program": "dft", "energy_above_hull_meV_per_atom": 0, "magnetic_order": "none"}, "notes_on_the_results": {"notes": ["As the potential relaxes it in this supercell, without DFT, the vacancy is lowest at Sr1. It is 0.75 eV higher at Sr2 (1 atom of F has moved 1.3 Å).", "The barrier isn't corrected for the strain between the defect and its periodic copies, which is often worth 0.1 eV. The potential's correction, from a cell of 252 atoms (16.8 Å), wasn't applied, since not every form and saddle could be followed into that cell. With the larger cell's energies, the potential's own barrier would go from 1.82 to 1.49 eV. No elastic band was run there, and its forms and saddles were only relaxed again, so one of them may have turned into another.", "For comparison, r²SCAN by the DFT code puts the limiting saddle 1.75 eV above the same form of the vacancy, in the same supercell, where HSE06 has 1.70.", "On the vacancy as r²SCAN had relaxed it, HSE06 found forces of 0.17 eV/Å (rms), and took 1 step, which moved atoms by up to 0.07 Å. On the saddle as r²SCAN had relaxed it, HSE06 found forces of 0.17 eV/Å (rms), and took 1 step, which moved atoms by up to 0.08 Å.", "Of 8 candidate hops, the potential has a finished band for 5. Those with no finished band include one from Sr1 to Sr1, of 3.65 Å along c, whose roughly relaxed middle lies at 2.82 eV.", "The potential's own barrier has no value, since the top of a hop that may decide the barrier changes from 1.92 to 0.93 eV between supercells of 84 and 252 atoms. Taken as they stand, its energies give 1.82 eV in this supercell."]}, "run_times": {"this_property": ["HSE06 single point, 15 runs: from 18 s (42 atoms, 2×2×2 k-mesh) to 61 s (83 atoms, 1 k-point, charged cell) on 16 vCPUs (AMD EPYC), summing to 12 min.", "r²SCAN single point, 11 runs: from 14 s (42 atoms, 2×2×2 k-mesh) to 30 s (83 atoms, 1 k-point, charged cell) on 4 vCPUs (AMD EPYC), summing to 4.8 min.", "The learned potential PET-MAD, relaxations and nudged elastic bands for a vacancy's hops, then single points of the smaller cell in PET-OMat (83 atoms, at least 5 paths, minima and saddles relaxed again with 251 atoms): 8.4 min on 16 vCPUs (Intel Xeon).", "The learned potential PET-MAD, finite-difference Hessian to precondition DFT's steps, 5 runs (83 atoms): 89 s to 2.2 min each on 4 vCPUs (AMD EPYC), summing to 9.8 min.", "Together these used 6.3 vCPU-hours."]}}